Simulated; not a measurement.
{"formula": "YNiGa5", "space_group": "P4/mmm", "property": "phonon-limited electrical resistivity", "method": {"name": "Harmonic phonons and their coupling to the electrons by linear response in r²SCAN, without spin–orbit coupling, and then the Boltzmann equation, whose result our own script scales to the converged plasma energy", "program": "dft", "known_error": "In our tests it gave 0.35 to 1.6 times the measured resistivities of 37 compounds, and typically 0.85 times."}, "notes": ["The mesh of phonons stands for a supercell 13 Å wide. The electrons' smearing of 0.4 eV, with which the phonons were calculated, can hide a weak charge-density wave. For the sums over the Fermi surface, the phonons and their coupling were interpolated onto a much denser mesh.", "The resistivity that is given without an axis is the inverse of the conductivity's mean over directions, the mean free path is a mean too, and the plasma energy a root mean square.", "The mean free path isn't scaled to the converged plasma energy, and its convergence with the mesh for the Fermi surface wasn't checked. With an eighth of the points on the mesh for the Fermi surface, the resistivity comes out within 1%, and the wire's differs by under 1%. The full mesh's density of states is within 3% of the converged one. The phonons' own mesh wasn't refined. At q = (0.5, 0, 0), q = (0.5, 0, 0.5), q = (0.5, 0.5, 0) and q = (0.5, 0.5, 0.5) in the reciprocal axes of the cell that is given, where a distortion would double the primitive cell, the phonons are merely interpolated, so an instability there could be missed.", "In our tests on 20 superconductors, λ in r²SCAN was typically 1.5 times the value inferred from experiment."], "structure": {"cell": {"a": 4.224, "c": 6.738}, "sites": [["Y", "1a", 0, 0, 0], ["Ni", "1b", 0, 0, 0.5], ["Ga", "1c", 0.5, 0.5, 0], ["Ga", "4i", 0, 0.5, 0.3088]], "relaxed_in": "r²SCAN", "starting_structure": "a calculated one from the Open Quantum Materials Database"}, "values": {"resistivity_300K_microohm_cm": 17, "resistivity_by_axis_300K_microohm_cm": {"a": 14, "c": 28}, "resistivity_rise_300K_percent_per_K": 0.35, "resistivity_77K_microohm_cm": 3.0, "resistivity_of_8nm_wire_along_best_of_three_axes_300K_microohm_cm": 25, "current_weighted_mean_free_path_300K_nm": 7.7, "drude_lifetime_300K_fs": 8.5, "electronic_thermal_conductivity_by_wiedemann_franz_300K_W_per_m_K": 44, "plasma_energy_eV": 5.9, "plasma_energy_by_axis_eV": {"a": 6.5, "c": 4.5}, "root_mean_square_fermi_speed_1e6_m_per_s": 0.81, "states_of_both_spins_at_fermi_level_per_eV_per_atom": 0.35, "electron_phonon_coupling_lambda": 0.48, "transport_electron_phonon_coupling": 0.49, "phonon_energy_below_which_half_of_the_transport_coupling_lies_meV": 13, "phonon_energy_below_which_half_of_the_resistivity_at_77K_lies_meV": 11}, "ground_state": {"method": "r²SCAN", "program": "dft", "energy_above_hull_meV_per_atom": 23, "magnetic_order": "none"}, "notes_on_the_results": {"notes": ["In μΩ cm, the resistivity is 1207 times the transport coupling, λ_tr, over the square of the plasma energy in eV, times 0.97 for how fully 300 K excites the phonons, and times 1.00 for the rest: the current favours the states that scatter least, and the bands change within kT of the Fermi level. The rise with temperature and the value at 77 K are by Ziman's formula, which at 77 K lay 10 to 80% above the full Boltzmann equation in our tests.", "The wire is a square one along a, the best of three directions at right angles, whose walls scatter every electron diffusely. Wires in other directions may differ: in our two tests on cubic metals, they gave up to 7% more in NiAl, and about twice as much in ReO₃."]}, "run_times": {"this_property": ["r²SCAN single point, 2 runs (7 atoms): 6 s (72 k-points) and 15 s (720 k-points) on 4 vCPUs (Intel Xeon).", "r²SCAN relaxation (7 atoms, 300 k-points, 4 steps): 13 s on 4 vCPUs (Intel Xeon).", "r²SCAN DFPT electron–phonon coupling with its ground state, Boltzmann resistivity and Eliashberg equations (7 atoms, 486 k-points, 18-point q-mesh, 9,216-point fine k- and q-mesh): 7.4 min on 60 vCPUs (Intel Xeon).", "Together these used 7.5 vCPU-hours."]}}